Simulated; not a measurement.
{"material": "Zn(0001) on WSi₂(110) (molybdenum disilicide structure)", "family": "metal films on silicides and a germanide", "design": {"metal": "Zn(0001)", "substrate": "WSi2(110)"}, "interface": "Zn(0001) on WSi₂(110) (molybdenum disilicide structure)", "metal_structure": "hcp", "model": "A clean film on a clean face, at 0 K. It is strained to a common cell with at least six of its atoms to a layer, and never to a smaller one or a multiple of that, even where the two lattices match, so it usually meets the face at many different sites. The work of adhesion is the work to part them, or twice the metal's surface energy if that is less. The contact angle follows from it by the Young–Dupré equation.", "method": "r²SCAN+rVV10 with PAW at 450 eV, in the DFT code. The learned potential PET-MAD searched for the face's reconstruction and the film's placing, and DFT relaxed the lowest that it found, with the ceramic's lower half held and the film's outer layers rigid. There is no dipole correction. Each material's crystal and surface energy, and an insulator's band edges, were calculated once beforehand, and aren't among this design's timed runs.", "check_against_measurements": {"summary": "No measurement of wetting was found for these crystals, so the values are unchecked. On insulating oxides and halides, the same method's changes were 0.73 J/m² off, against 0.84 for predicting none.", "properties": {}}, "known_limit": "The work to part is the strained film's, while the metal's surface energy is the unstrained one. The contact angle, the cap on the work of adhesion and any interface energy therefore mix the two, and may be biased where the strain changes the film's area by over 5%, as it does in this cell. The size of that bias wasn't calculated.", "work_of_adhesion_J_per_m2": 1.15, "work_to_part_J_per_m2": 2.05, "work_to_part_before_sides_relax_J_per_m2": 2.63, "work_to_part_by_PET_MAD_J_per_m2": 1.75, "given_back_as_sides_relax_J_per_m2": {"film": 0.49, "ceramic": 0.1}, "contact_angle_degrees": 0, "metal_surface_energy_J_per_m2": 0.58, "ceramic_surface_energy_mean_of_both_faces_J_per_m2": 2.69, "first_layer_above_highest_ceramic_atom_angstrom": 2.43, "first_layer_to_nearest_ceramic_atom": {"Zn–W": {"least_angstrom": 2.65, "mean_angstrom": 3.1, "film_atoms": 13, "film_atoms_near_the_least": 8, "near_means_within_angstrom": 0.35}, "Zn–Si": {"least_angstrom": 2.42, "mean_angstrom": 2.87, "film_atoms": 13, "film_atoms_near_the_least": 9, "near_means_within_angstrom": 0.35}}, "in_the_top_angstrom_of_a_cell_of_the_bare_face": "2 Si and 1 W", "area_angstrom2": 70.7, "film_principal_strains": [-0.0393, -0.0462], "angle_as_laid_between_film_shortest_in_plane_bond_and_face_shortest_repeat_degrees": 13.8, "k_mesh": [3, 3, 1], "crystals": ["WSi₂ is indexed in I4/mmm, with a = 3.205 Å, c = 7.796 Å, as DFT relaxed it. It started from the Crystallography Open Database's entry 1532195, which PET-MAD relaxed first."], "structure_relaxed_by_PET_MAD": {"cell_angstrom": [[4.46, 7.838, 0.0], [-9.018, 0.0, 0.0], [0.0, 0.0, 28.286]], "elements": ["W", "W", "W", "W", "Si", "Si", "Si", "Si", "Si", "Si", "Si", "Si", "W", "W", "W", "W", "Si", "Si", "Si", "Si", "Si", "Si", "Si", "Si", "W", "W", "W", "W", "Si", "Si", "Si", "Si", "Si", "Si", "Si", "Si", "W", "W", "W", "W", "Si", "Si", "Si", "Si", "Si", "Si", "Si", "Si", "Zn", "Zn", "Zn", "Zn", "Zn", "Zn", "Zn", "Zn", "Zn", "Zn", "Zn", "Zn", "Zn", "Zn", "Zn", "Zn", "Zn", "Zn", "Zn", "Zn", "Zn", "Zn", "Zn", "Zn", "Zn", "Zn", "Zn", "Zn", "Zn", "Zn", "Zn", "Zn", "Zn", "Zn", "Zn", "Zn", "Zn", "Zn", "Zn", "Zn", "Zn", "Zn", "Zn", "Zn", "Zn", "Zn", "Zn", "Zn", "Zn", "Zn", "Zn", "Zn"], "positions_angstrom": [[-1.139, 1.958, 5.678], [1.091, 5.877, 5.678], [-5.648, 1.958, 5.678], [-3.418, 5.877, 5.678], [1.142, 3.285, 5.501], [3.372, 7.204, 5.501], [-3.366, 3.285, 5.501], [-1.136, 7.204, 5.501], [-3.421, 0.632, 5.5], [-1.191, 4.55, 5.5], [-7.93, 0.632, 5.5], [-5.7, 4.55, 5.5], [-4.509, 0.0, 7.82], [-2.279, 3.919, 7.82], [0.0, 0.0, 7.82], [2.23, 3.919, 7.82], [-2.253, 1.312, 7.82], [-0.023, 5.231, 7.82], [-6.762, 1.312, 7.82], [-4.531, 5.231, 7.82], [-0.026, 2.607, 7.82], [2.204, 6.526, 7.82], [-4.535, 2.607, 7.82], [-2.305, 6.526, 7.82], [-1.135, 1.958, 10.06], [1.088, 5.878, 10.068], [-5.652, 1.96, 10.068], [-3.416, 5.879, 10.075], [1.112, 3.267, 10.068], [3.355, 7.191, 10.075], [-3.394, 3.267, 10.082], [-1.165, 7.19, 10.054], [-3.394, 0.649, 10.044], [-1.164, 4.562, 10.071], [-7.898, 0.65, 10.095], [-5.673, 4.562, 10.059], [-0.039, 7.847, 12.272], [-2.284, 3.887, 12.296], [-4.555, 7.822, 12.31], [-6.785, 3.934, 12.293], [-2.27, 1.292, 12.258], [-0.045, 5.212, 12.337], [-6.766, 1.322, 12.399], [-4.516, 5.191, 12.292], [-0.01, 2.588, 12.339], [2.212, 6.53, 12.298], [-4.544, 2.587, 12.366], [-2.267, 6.55, 12.309], [-7.334, 7.506, 14.621], [-4.939, 8.009, 15.324], [-6.171, 10.091, 14.488], [-0.8, 6.716, 14.669], [-2.415, 8.467, 15.776], [-4.176, 10.4, 15.958], [3.002, 12.329, 15.74], [-0.119, 9.144, 14.715], [-1.947, 10.81, 14.765], [-3.659, 12.622, 14.677], [0.69, 11.573, 14.734], [-5.712, 5.581, 14.567], [-3.266, 6.249, 14.587], [-6.068, 6.824, 17.876], [-3.598, 7.414, 17.876], [-5.39, 9.239, 18.041], [-8.445, 6.152, 17.028], [-0.956, 8.033, 18.014], [-2.782, 9.863, 18.11], [-4.628, 11.722, 18.112], [1.367, 8.661, 16.98], [-0.496, 10.434, 17.017], [-2.11, 12.267, 17.87], [1.812, 11.037, 17.91], [0.215, 12.955, 16.934], [-1.867, 5.655, 18.084], [-7.39, 7.31, 20.415], [-4.966, 7.913, 20.415], [-6.711, 9.722, 20.415], [-0.796, 6.707, 20.415], [-2.542, 8.516, 20.415], [-4.287, 10.324, 20.415], [2.985, 12.133, 20.415], [-0.118, 9.119, 20.415], [-1.863, 10.927, 20.415], [-3.608, 12.736, 20.415], [0.561, 11.53, 20.415], [-5.644, 5.501, 20.415], [-3.22, 6.104, 20.415], [-6.0, 6.908, 22.786], [-3.576, 7.511, 22.786], [-5.321, 9.32, 22.786], [-8.424, 6.305, 22.786], [-1.152, 8.114, 22.786], [-2.897, 9.922, 22.786], [-4.643, 11.731, 22.786], [1.272, 8.717, 22.786], [-0.473, 10.525, 22.786], [-2.218, 12.334, 22.786], [1.951, 11.128, 22.786], [0.206, 12.937, 22.786], [-1.83, 5.702, 22.786]]}, "structure_relaxed_by_DFT": {"cell_angstrom": [[4.46, 7.838, 0.0], [-9.018, 0.0, 0.0], [0.0, 0.0, 28.286]], "elements": ["W", "W", "W", "W", "Si", "Si", "Si", "Si", "Si", "Si", "Si", "Si", "W", "W", "W", "W", "Si", "Si", "Si", "Si", "Si", "Si", "Si", "Si", "W", "W", "W", "W", "Si", "Si", "Si", "Si", "Si", "Si", "Si", "Si", "W", "W", "W", "W", "Si", "Si", "Si", "Si", "Si", "Si", "Si", "Si", "Zn", "Zn", "Zn", "Zn", "Zn", "Zn", "Zn", "Zn", "Zn", "Zn", "Zn", "Zn", "Zn", "Zn", "Zn", "Zn", "Zn", "Zn", "Zn", "Zn", "Zn", "Zn", "Zn", "Zn", "Zn", "Zn", "Zn", "Zn", "Zn", "Zn", "Zn", "Zn", "Zn", "Zn", "Zn", "Zn", "Zn", "Zn", "Zn", "Zn", "Zn", "Zn", "Zn", "Zn", "Zn", "Zn", "Zn", "Zn", "Zn", "Zn", "Zn", "Zn"], "positions_angstrom": [[-1.139, 1.958, 5.678], [1.091, 5.877, 5.678], [-5.648, 1.958, 5.678], [-3.418, 5.877, 5.678], [1.142, 3.285, 5.501], [3.372, 7.204, 5.501], [-3.366, 3.285, 5.501], [-1.136, 7.204, 5.501], [-3.421, 0.632, 5.5], [-1.191, 4.55, 5.5], [-7.93, 0.632, 5.5], [-5.7, 4.55, 5.5], [-4.509, 0.0, 7.82], [-2.279, 3.919, 7.82], [0.0, 0.0, 7.82], [2.23, 3.919, 7.82], [-2.253, 1.312, 7.82], [-0.023, 5.231, 7.82], [-6.762, 1.312, 7.82], [-4.531, 5.231, 7.82], [-0.026, 2.607, 7.82], [2.204, 6.526, 7.82], [-4.535, 2.607, 7.82], [-2.305, 6.526, 7.82], [-1.141, 1.969, 10.071], [1.079, 5.885, 10.078], [-5.66, 1.963, 10.093], [-3.421, 5.887, 10.088], [1.101, 3.274, 10.087], [3.35, 7.199, 10.111], [-3.406, 3.272, 10.117], [-1.175, 7.194, 10.08], [-3.399, 0.655, 10.064], [-1.166, 4.574, 10.097], [-7.902, 0.666, 10.136], [-5.674, 4.571, 10.083], [-0.044, 7.852, 12.254], [-2.287, 3.901, 12.305], [-4.58, 7.851, 12.34], [-6.792, 3.949, 12.264], [-2.301, 1.322, 12.257], [-0.056, 5.221, 12.39], [-6.774, 1.329, 12.465], [-4.522, 5.196, 12.32], [-0.004, 2.618, 12.341], [2.204, 6.525, 12.311], [-4.553, 2.606, 12.446], [-2.276, 6.575, 12.331], [-7.197, 7.573, 14.509], [-4.856, 7.886, 15.392], [-6.002, 9.952, 14.39], [-0.753, 6.594, 14.563], [-2.366, 8.362, 15.638], [-4.076, 10.355, 15.904], [3.056, 12.225, 15.57], [-0.091, 9.058, 14.689], [-1.882, 10.727, 14.65], [-3.587, 12.588, 14.631], [0.746, 11.442, 14.734], [-5.692, 5.547, 14.517], [-3.247, 6.098, 14.498], [-6.054, 6.818, 17.832], [-3.561, 7.414, 17.819], [-5.358, 9.243, 17.953], [-8.401, 6.15, 16.949], [-0.906, 8.015, 17.929], [-2.734, 9.838, 18.05], [-4.603, 11.717, 18.026], [1.423, 8.671, 16.91], [-0.475, 10.417, 16.942], [-2.112, 12.252, 17.712], [1.851, 11.057, 17.827], [0.235, 12.96, 16.883], [-1.824, 5.654, 17.93], [-7.382, 7.289, 20.348], [-4.958, 7.892, 20.348], [-6.704, 9.701, 20.348], [-0.789, 6.686, 20.348], [-2.534, 8.495, 20.348], [-4.28, 10.304, 20.348], [2.993, 12.112, 20.348], [-0.11, 9.098, 20.348], [-1.856, 10.907, 20.348], [-3.601, 12.715, 20.348], [0.569, 11.51, 20.348], [-5.637, 5.481, 20.348], [-3.213, 6.084, 20.348], [-5.993, 6.888, 22.718], [-3.568, 7.49, 22.718], [-5.314, 9.299, 22.718], [-8.417, 6.285, 22.718], [-1.144, 8.093, 22.718], [-2.89, 9.902, 22.718], [-4.635, 11.71, 22.718], [1.28, 8.696, 22.718], [-0.466, 10.505, 22.718], [-2.211, 12.313, 22.718], [1.958, 11.108, 22.718], [0.213, 12.916, 22.718], [-1.823, 5.682, 22.718]]}, "work_of_adhesion_is_capped": "The calculated work to part is larger than the metal's own work of cohesion, so the work of adhesion is the latter. The work to part is the interface's, and a margin of under about 0.1 J/m² doesn't settle which would break first.", "run_times": ["search of a film's placings with PET-MAD (100 atoms): 101 s on 16 vCPUs (AMD EPYC).", "r²SCAN+rVV10 relaxation of a slab, 5 runs (48 to 100 atoms): 51 to 520 s each on 16 vCPUs (AMD EPYC)."]}